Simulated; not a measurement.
{"reaction": "Cu(hfac)(vtms) + NH3 → Cu(NH2)(vtms) + Hhfac", "what": "Exchange of hfac in (hexafluoroacetylacetonato)(vinyltrimethylsilane)copper with NH3, in the gas", "ligands": {"hfac": "hexafluoroacetylacetonato", "vtms": "vinyltrimethylsilane", "NH2": "amido"}, "about": "Each species is calculated as one uncharged molecule in vacuum, in its lowest form found, whatever its form in a real solid, liquid or vapour. Molecules are chosen to fill series, and some have never been made.", "series": ["Exchange of hfac in Cu(hfac)(vtms) with a co-reactant, in the gas"], "method": {"program": "The DFT code, in Gaussian basis sets, with all electrons and scalar relativity (X2C).", "structures": "Shapes, conformers and spins were searched with the learned potential OrbMol-v2. The lowest few of each spin were then relaxed in PBE0-D3(BJ), which also gave the harmonic vibrations. That used x2c-TZVPPall on C and H, and the energies' basis on other atoms.", "energies": "Single points on those structures, each with a search for lower electronic states, in x2c-TZVPPall (quadruple zeta from K on) with added diffuse functions, and with no counterpoise correction. Open shells are unrestricted, and so is a singlet where that lowers it. Each species has the spin that is lowest in ωB97M-V, which is the main method. ωB97M(2) is a double hybrid.", "CCSD(T)": "On restricted Hartree–Fock orbitals, in x2c-TZVPPall, plus MP2's change on going to x2c-QZVPPall with added diffuse functions. Hf to Hg instead have cc-pwCVTZ-PP and cc-pwCVQZ-PP, with core potentials. The valence is correlated, with any shells just under it, and the rest is frozen. It isn't extrapolated to a complete basis.", "thermal_terms": "An ideal gas at 1 bar, of rigid rotors with PBE0-D3(BJ)'s unscaled harmonic vibrations. The entropy of modes under about 100 cm⁻¹ is damped by Grimme's formula. Only one conformer counts, so entropies and free energies of floppy molecules are rough. All the methods share these terms, and the spin–orbit shift.", "charges_and_bond_orders": "Intrinsic charges and spin populations come from the DFT code's own form of intrinsic atomic orbitals, and bond orders are Wiberg–Mayer indices in similar orbitals.", "spin_orbit_coupling": "Only degenerate radicals' first-order lowering is counted, from their PBE0 orbitals, or for a free atom from the DFT code's built-in PBE atom."}, "check_against_measurements": "This reaction counts as unchecked, as the check had too few cases like it. On 30 measured exchange enthalpies (nearly all the mean, per ligand, of replacing all of a centre's halides, methyls or hydrides with HF or water), ωB97M-V is off by a mean of 5 kJ/mol (11%), and passes the marks that were set beforehand.", "check_of_the_search": "Of 139 random reactions that were searched again, with 2.5 times the effort and other random starts, 0 of 263 species and 2 of 32 saddles came out over 4 kJ/mol lower. The largest fall in a barrier was 41 kJ/mol (13%). The reaction enthalpies moved by a mean of 0.1 kJ/mol (0.04%). That leaves out 1 whose repeat hadn't ended.", "products_less_reactants": {"enthalpy_at_298_K_kJ_per_mol": {"ωB97M-V": 151.3, "PBE0-D3(BJ)": 144.2, "r²SCAN-D4": 148.1, "ωB97M(2)": 147.7, "CCSD(T)": 151.9}, "agreement": "The 5 values agree on its sign. They span 8 kJ/mol, or 5% of ωB97M-V's.", "its_parts_kJ_per_mol": {"ωB97M-V electronic energy": 153.4, "spin–orbit shift": 0.0, "PBE0-D3(BJ) zero-point energy": 1.8, "heating to 298 K": -4.0}, "PBE0-D3(BJ)_entropy_at_298_K_J_per_mol_K": 51, "ωB97M-V_Gibbs_energy_at_1_bar_kJ_per_mol": {"298 K": 136, "500 K": 124, "700 K": 110}, "D3(BJ)_dispersion's_part_of_PBE0's_value_kJ_per_mol": 9.5}, "barrier": {"path": "One step, in the reactant's spin, in which one molecule of the co-reactant binds to the centre, and passes a hydrogen to the leaving ligand's donor atom. No other mechanism was searched, and one may be faster. Any complex of the two reactants isn't calculated here. Where a Lewis acid meets a base such as NH3 or H2O, the barrier from their complex can be higher by 100 kJ/mol or more.", "no_result": "In 32 tries the learned potential OrbMol-v2 found no saddle point that joins these reactants and products. That doesn't show that there is none."}, "species": [{"species": "Cu(hfac)(vtms)", "name": "(hexafluoroacetylacetonato)(vinyltrimethylsilane)copper", "formula": "C10H13CuF6O2Si", "spin": "singlet", "starts_relaxed": {"by the learned potential": 48, "by DFT, until clearly higher": 3}, "in_PBE0-D3(BJ)": {"bonds_to_the_centre": [{"ligand": "hfac", "count": 1, "binds": "by 2 of its 2 possible donor atoms", "distances_Å": {"Cu–O": [1.941, 1.942]}, "sum_of_those_bonds'_orders": 0.42, "ligand's_intrinsic_charge_e": -0.75}, {"ligand": "vtms", "count": 1, "binds": "by 2 of its 2 possible donor atoms", "distances_Å": {"Cu–C": [1.976, 1.983]}, "sum_of_those_bonds'_orders": 0.77, "ligand's_intrinsic_charge_e": -0.16}], "angles_degrees": {"O–Cu–O": [95], "O–Cu–vtms": [132, 133]}, "centre's_charge_e": {"intrinsic": 0.91, "Bader": 0.77}, "dipole_moment_D": 3.47, "highest_filled_level_eV": -7.38, "orbital_gap_eV": 4.94, "zero_point_energy_kJ_per_mol": 584.6, "entropy_at_298_K_J_per_mol_K": 683, "strongest_harmonic_infrared_bands_[cm⁻¹,km/mol]": [[1194, 481], [1236, 514], [1281, 469], [1548, 248], [1704, 466]], "atoms_Å": "Cu 0.000 0.000 0.000; F -3.496 2.196 2.062; C -3.398 2.375 0.744; F -3.706 3.646 0.481; F -4.311 1.604 0.154; C -1.988 1.988 0.263; O -1.698 0.796 0.500; C -1.212 2.963 -0.362; C 0.075 2.701 -0.823; C 0.856 3.840 -1.501; F 1.967 4.107 -0.811; F 1.216 3.476 -2.733; F 0.154 4.969 -1.597; O 0.722 1.632 -0.766; H -1.621 3.950 -0.492; C 0.064 -1.924 0.444; C 1.251 -1.530 -0.154; Si 1.674 -1.745 -1.978; C 2.953 -0.466 -2.437; C 2.355 -3.474 -2.213; C 0.116 -1.529 -2.995; H -0.734 -2.382 -0.133; H -0.020 -2.045 1.521; H 2.081 -1.306 0.518; H 2.571 0.542 -2.269; H 3.232 -0.557 -3.489; H 3.861 -0.588 -1.842; H 1.614 -4.229 -1.940; H 3.242 -3.636 -1.595; H 2.639 -3.640 -3.255; H -0.263 -0.506 -2.929; H 0.323 -1.735 -4.048; H -0.678 -2.208 -2.679"}}, {"species": "NH3", "name": "ammonia", "formula": "H3N", "smiles": "N", "spin": "singlet"}, {"species": "Cu(NH2)(vtms)", "name": "amido(vinyltrimethylsilane)copper", "formula": "C5H14CuNSi", "spin": "singlet", "starts_relaxed": {"by the learned potential": 48, "by DFT, until clearly higher": 1}, "in_PBE0-D3(BJ)": {"bonds_to_the_centre": [{"ligand": "NH2", "count": 1, "distances_Å": {"Cu–N": 1.778}, "bond_order": 0.62, "relaxed_force_constant_N_per_m": 342, "ligand's_intrinsic_charge_e": -0.6}, {"ligand": "vtms", "count": 1, "binds": "by 2 of its 2 possible donor atoms", "distances_Å": {"Cu–C": [1.984, 1.985]}, "sum_of_those_bonds'_orders": 0.71, "ligand's_intrinsic_charge_e": -0.19}], "angles_degrees": {"N–Cu–vtms": [179]}, "centre's_charge_e": {"intrinsic": 0.78, "Bader": 0.6}, "dipole_moment_D": 2.32, "highest_filled_level_eV": -5.71, "orbital_gap_eV": 4.52, "zero_point_energy_kJ_per_mol": 472.1, "entropy_at_298_K_J_per_mol_K": 480, "strongest_harmonic_infrared_bands_[cm⁻¹,km/mol]": [[285, 88], [684, 73], [857, 130], [869, 183], [1273, 78]], "atoms_Å": "Cu 0.000 0.000 0.000; N -0.743 1.615 0.023; H -1.037 2.136 -0.787; H -0.907 2.169 0.848; C 1.374 -1.427 -0.122; C 0.115 -1.981 0.021; Si -0.973 -2.599 -1.382; C -0.805 -4.465 -1.465; C -0.399 -1.831 -2.989; C -2.746 -2.134 -1.018; H 1.827 -1.303 -1.102; H 2.058 -1.334 0.717; H -0.175 -2.277 1.031; H -1.107 -4.930 -0.524; H 0.227 -4.757 -1.669; H -1.436 -4.875 -2.257; H 0.640 -2.084 -3.211; H -0.486 -0.743 -2.965; H -1.010 -2.195 -3.819; H -2.859 -1.050 -0.952; H -3.413 -2.504 -1.800; H -3.076 -2.562 -0.069"}}, {"species": "Hhfac", "name": "hexafluoroacetylacetone (enol)", "formula": "C5H2F6O2", "smiles": "O=C(/C=C(\\O)C(F)(F)F)C(F)(F)F", "spin": "singlet"}], "run_times": ["search over shapes, conformers and spins, with the learned potential OrbMol-v2, 4 runs (4 to 33 atoms): 11 to 285 s each on 4 vCPUs (AMD EPYC, Intel Xeon).", "PBE0-D3(BJ) relaxations and vibrations, in the DFT code (33 atoms): 640 s on 16 vCPUs (AMD EPYC).", "single points in four functionals, with PBE0's charges and bond orders, in the DFT code (33 atoms): 204 s on 16 vCPUs (AMD EPYC).", "PBE0-D3(BJ) relaxations and vibrations, in the DFT code (4 atoms): 7 s on 4 vCPUs (AMD EPYC).", "single points in four functionals, with PBE0's charges and bond orders, in the DFT code (4 atoms): 15 s on 4 vCPUs (AMD EPYC).", "PBE0-D3(BJ) relaxations and vibrations, in the DFT code, 2 runs (15 to 22 atoms): 81 to 186 s each on 8 vCPUs (AMD EPYC).", "single points in four functionals, with PBE0's charges and bond orders, in the DFT code, 2 runs (15 to 22 atoms): 58 to 104 s each on 8 vCPUs (AMD EPYC).", "CCSD(T) in a triple-zeta basis, and MP2 in a quadruple-zeta one, in the DFT code (33 atoms): 188 s on one H200.", "CCSD(T) in a triple-zeta basis, and MP2 in a quadruple-zeta one, in the DFT code (4 atoms): 3 s on 4 vCPUs (AMD EPYC).", "CCSD(T) in a triple-zeta basis, and MP2 in a quadruple-zeta one, in the DFT code (22 atoms): 481 s on 32 vCPUs (AMD EPYC).", "CCSD(T) in a triple-zeta basis, and MP2 in a quadruple-zeta one, in the DFT code (15 atoms): 618 s on 16 vCPUs (AMD EPYC).", "search for the saddle point, with the learned potential OrbMol-v2 (37 atoms): 1,958 s on 4 vCPUs (AMD EPYC)."]}